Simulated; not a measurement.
{"step": "Hf(NH3)CpCl* → Hf(NH3)(Cp)* + Cl*", "abbreviations": {"Cp": "cyclopentadienyl, C5H5"}, "face": "HfN(100)", "about": "Part of a network of reactions for the thermal atomic layer deposition of HfN on itself. The slab was cut from the crystal at rev-vdW-DF2's lattice (a = 4.529 Å), and is 6.9 Å thick, with its lowest 50% of atoms held and Hf and N outermost. In rev-vdW-DF2 it had the lowest surface energy of 6 endings with the film's own formula, of 6 low-index faces that aren't polar, each in its smallest cell. In rev-vdW-DF2's tests of this slab with Cl, CO and an adatom, a finer k-mesh than the energies' moved an energy of adsorption by up to 0.02 eV (1.1%), a wider cell (where the site was the same) by 0.01 eV (0.6%), and more held layers by 0.07 eV (3.0%), where the percentages are of those energies' mean size. Its low work function can bring the program's warning of density in the vacuum, but 7.5 Å more vacuum moved the energies of NH₃, NH₂ and Br by at most 0.001 eV (0.1% of their binding). Vibrations are taken on a rigid slab, so by the reduced mass the stretch of a bond to one of its N, other than H's, can be a quarter or more too low.", "method": "Plane-wave PAW DFT in our DFT code. rev-vdW-DF2 made the structures and vibrations, from starts that learned potentials proposed, and r²SCAN+rVV10, optB88-vdW and RPBE are single points on those structures. optB88-vdW is close kin to rev-vdW-DF2, so their agreement shows little, and RPBE has no dispersion, so it binds large fragments too weakly. A star marks what is adsorbed. Each fragment is alone in its cell on a clean face, where a film that grows is crowded and rough. Energies are electronic, with no zero-point energy unless they say so. The slab is Hf40N40, with its lowest 40 atoms held, in a cell of 1.03 nm² by 25 Å, with a dipole correction. Its k-mesh is 2×2 shifted for structures and 3×3 for energies, which are extrapolated from a Gaussian smearing of 0.2 eV. Each energy had a search for lower electronic states. rev-vdW-DF2's also tested for a magnet, and the other methods have spin only where it found one. Wavenumbers are with the slab held still, so by the reduced mass the stretch of a bond to one of its atoms is too low, by up to about half where that atom is much the lighter. Reactants and products are each at their lowest found, and apart, from runs that aren't among those timed here. Atoms count as bonded within 1.22 times the sum of their covalent radii plus 0.1 Å, and hollows of different stacking aren't told apart.", "search": "The learned potential PET-MAD began 18 scans and 40 guesses with the bonds half made, and refined the lowest, which it also tried at 24 other places. Another learned potential climbed from 32 copies of the lowest tops. DFT tried 4 of the lowest paths, and a lower one may exist. Moves between sites and conformers are taken to be faster than the step. One calculator jumped between all these structures, which is the likely cause of any warning on its trajectory's energy.", "known_errors": ["Against 15 barriers of small molecules on Ru, Rh, Ir and NiAl, derived from measurements (three are those of functionals that match molecular beams, one of them RPBE), the mean absolute error was 0.41 eV (46% of the mean size) in rev-vdW-DF2, 0.50 (55%) in r²SCAN+rVV10, 0.35 (39%) in optB88-vdW and 0.16 (18%) in RPBE. On average rev-vdW-DF2 put the 7 from the gas 0.56 eV (77%) too low, the 5 splittings on the surface 0.29 eV (31%) too low and the 3 recombinations 0.28 eV (22%) too high. In rev-vdW-DF2, 29 differences between them of over 0.2 eV (0.87 on average) were 58% off, and 86% had the right sign. So rev-vdW-DF2 missed our pass mark (0.2 eV and 25%, with differences under 50% off and 85% right in sign). RPBE met it. Trends between faces are barely tested. No measured case had a halogen, a precursor or a large ligand, or was on Mo or a silicide.", "In all 26 whole reactions that were checked against tabulated enthalpies (of metal halides, carbonyls and RuO₄), all four methods put the way from the gaseous precursor to the film too far uphill, by a mean 1.6 to 1.9 eV a molecule (47% to 57% of the mean size). Their spread doesn't show this error, and how it's shared among the steps is unknown.", "A random 162 steps were searched again on PET-MAD alone, about three times as hard and from another seed. In rev-vdW-DF2 its top was over 0.1 eV lower (about 14% of a typical barrier) in 24, and that much higher in 11. Only 10 of the lower ones were converged saddles that lead to the products, and those were at most 0.5 eV lower.", "As a test of the program alone, VASP made r²SCAN+rVV10 single points on the same structures for 1099 steps of smaller fragments without spin. Its barriers differed from our DFT code's by a mean 0.004 eV (0.6% of their mean size), and by at most 0.03."], "outcome": "The top is a saddle that was converged on DFT's forces, with a negative curvature along its mode. DFT relaxations from its two sides gave the structures before and after it. Those could stop at 0.05 eV/Å, so either may be a shelf and no true minimum.", "top_above_the_reactants_eV": {"rev-vdW-DF2": 0.5, "r²SCAN+rVV10": 0.48, "optB88-vdW": 0.47, "RPBE": 0.46, "range": "0.04 eV, 8% of their mean size (0.03 eV without RPBE)"}, "reaction_energy_eV": {"rev-vdW-DF2": 0.38, "r²SCAN+rVV10": 0.33, "optB88-vdW": 0.34, "RPBE": 0.11, "range": "0.27 eV, 93% of their mean size (0.05 eV without RPBE)", "signs": "agree"}, "rates": {"about": "By transition-state theory, at kT/h over the highest in free energy of the top and the two sides, with no tunnelling, diffusion or count of equivalent paths. Where two fragments meet, a constant is per site, and is to be multiplied by both coverages. The adsorbate's atoms vibrate harmonically on a rigid slab, with imaginary modes and those under 50 cm⁻¹ raised to that, which understates the entropy of what is loosely bound.", "°C": [200, 300, 400], "forward": {"rev-vdW-DF2_zero_point_change_to_the_top_eV": -0.01, "rev-vdW-DF2_prefactor_over_the_top_at_300_°C_per_s": "5.5e+12", "log10_rate_constant_per_s": {"rev-vdW-DF2": [7.5, 8.4, 9.1], "r²SCAN+rVV10": [7.7, 8.6, 9.2], "optB88-vdW": [7.8, 8.7, 9.3], "RPBE": [7.9, 8.8, 9.4], "range": [0.4, 0.4, 0.3], "range_without_RPBE": [0.3, 0.3, 0.2]}}, "backward": {"rev-vdW-DF2_zero_point_change_to_the_top_eV": 0.02, "rev-vdW-DF2_prefactor_over_the_top_at_300_°C_per_s": "2.5e+11", "log10_rate_constant_per_s": {"rev-vdW-DF2": [10.0, 10.2, 10.4], "r²SCAN+rVV10": [9.6, 9.9, 10.1], "optB88-vdW": [9.8, 10.1, 10.2], "RPBE": [7.5, 8.2, 8.6], "range": [2.5, 2.0, 1.8], "range_without_RPBE": [0.4, 0.3, 0.3]}}}, "in_rev-vdW-DF2": {"apart": {"Hf(NH3)CpCl*": "Hf to 4 Hf and 1 N; C to 1 Hf; H to 1 Hf; Cl to 1 Hf", "Hf(NH3)(Cp)*": "Hf to 4 Hf and 1 N; C to 1 Hf; H to 1 Hf", "Cl*": "Cl to 1 Hf"}, "along_the_path": {"before": {"eV_against_the_top_on_the_structures_mesh": -0.49, "parting_Hf1–Cl12_Å": 2.59, "bonded": "Hf to 4 Hf and 1 N; C to 1 Hf; H to 1 Hf; Cl to 1 Hf"}, "top": {"eV_against_the_top_on_the_structures_mesh": 0.0, "parting_Hf1–Cl12_Å": 3.53, "bonded": "Hf to 4 Hf and 1 N; C to 1 Hf; H to 1 Hf; Cl to 2 Hf"}, "after": {"eV_against_the_top_on_the_structures_mesh": -0.43, "parting_Hf1–Cl12_Å": 4.97, "bonded": "Hf to 4 Hf and 1 N; C to 1 Hf; H to 1 Hf; Cl to 1 Hf"}}, "at_the_top": {"bonds_to_the_slab_Å": {"Hf1–N(s)": [2.15], "Hf1–Hf(s)": [3.11, 3.17, 3.2, 3.26], "C6–Hf(s)": [2.6], "H7–Hf(s)": [2.29], "Cl12–Hf(s)": [2.81, 2.87]}, "own_bonds_Å": {"Hf1–C2": 2.55, "Hf1–C4": 2.44, "C2–C4": 1.42, "Hf1–C6": 2.36, "C4–C6": 1.45, "Hf1–C8": 2.43, "C6–C8": 1.46, "Hf1–C10": 2.56, "C2–C10": 1.42, "C8–C10": 1.42, "Hf1–N13": 2.35}, "bader_charge_e": -0.31, "bader_charges_e": {"Hf1": 1.28, "C2": -0.14, "C4": -0.18, "C6": -0.37, "C8": -0.18, "C10": -0.13, "Cl12": -0.77, "N13": -1.13}, "work_function_eV": {"clean": 2.87, "with_it": 2.75}, "d_band_centre_of_the_bonded_atoms_when_clean_eV": 1.44, "largest_move_of_a_slab_atom_Å": 0.16, "wavenumbers_cm-1": "66i 47 60 84 99 111 111 132 148 174 185 210 243 251 316 331 560 572 577 583 707 717 775 786 816 866 869 935 980 1027 1045 1081 1167 1208 1284 1349 1392 1401 1549 1584 2882 3107 3125 3146 3149 3255 3335 3437", "structure_Å": "Hf1 0.00 0.00 2.13; C2 0.39 -1.31 4.28; H3 1.23 -1.08 4.93; C4 0.43 -2.18 3.16; H5 1.25 -2.82 2.87; C6 -0.89 -2.15 2.54; H7 -1.32 -3.03 2.02; C8 -1.72 -1.24 3.32; H9 -2.78 -1.08 3.17; C10 -0.92 -0.77 4.39; H11 -1.24 -0.06 5.15; Cl12 2.59 2.39 2.33; N13 -0.35 2.07 3.20; H14 0.49 2.46 3.65; H15 -0.64 2.73 2.47; H16 -1.11 2.02 3.88; Hf(s) -2.02 0.95 -0.04; Hf(s) -0.97 -2.13 -0.06; Hf(s) 2.15 -1.11 -0.06; Hf(s) 1.16 1.98 -0.06; N(s) 0.09 -0.07 -0.02; Hf(s) 4.09 2.94 -0.06"}}, "notes_on_the_results": {"doubts": ["The minimum just after the top lies 0.30 eV below the products apart, so the way back from there is that much higher."]}, "run_times": ["a search for a fragment's poses with the learned potential PET-MAD (96 atoms): 1,238 s on 16 vCPUs (Intel Xeon).", "a search for a step's saddles with the learned potential PET-MAD (96 atoms): 938 s on 16 vCPUs (AMD EPYC).", "rev-vdW-DF2 search for a saddle and its ends in our DFT code, with the learned potential PET-MAD choosing the steps, 2 runs (96 atoms): 1,133 to 1,319 s each on 16 vCPUs (AMD EPYC).", "rev-vdW-DF2 relaxation of a slab in our DFT code (80 atoms): 41 s on 16 vCPUs (AMD EPYC).", "rev-vdW-DF2 single point on a slab in our DFT code, with a search for lower electronic states, 3 runs (80 to 96 atoms): 50 to 641 s each on 16 vCPUs (AMD EPYC, Intel Xeon).", "r²SCAN+rVV10 single point on a slab in our DFT code, with a search for lower electronic states, 2 runs (80 to 96 atoms): 185 to 397 s each on 16 vCPUs (AMD EPYC, Intel Xeon).", "optB88-vdW single point on a slab in our DFT code, with a search for lower electronic states, 2 runs (80 to 96 atoms): 68 to 97 s each on 16 vCPUs (AMD EPYC).", "RPBE single point on a slab in our DFT code, with a search for lower electronic states, 2 runs (80 to 96 atoms): 60 to 76 s each on 16 vCPUs (AMD EPYC).", "searches for saddles and their ends with a learned potential, and not DFT (96 atoms): 24 s on one shared H100.", "rev-vdW-DF2 force constants of an adsorbate by finite differences in our DFT code, 3 runs (96 atoms): 732 to 2,271 s each on 16 vCPUs (AMD EPYC, Intel Xeon)."]}